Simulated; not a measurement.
{"formula": "C6H16I4N2Pb", "space_group": "P2_1/c", "property": "band gap under pressure", "method": {"name": "r²SCAN+rVV10, from cells of slightly less and more volume with the shape and atoms relaxed, at 0 K", "program": "dft", "known_error": "In our tests of r²SCAN on nine mostly stiff crystals without moments, the gap's dE/d ln V was on average 1.0 eV from the measured one and its dE/dP 7 meV per GPa, though a soft crystal's error per GPa can be many times that."}, "notes": ["Its molecules, chains or layers are only weakly bound to one another, so the modulus, and any slope per GPa, is rough.", "The slopes leave out spin–orbit coupling, which can change them.", "The remaining notes are on the crystal's structure and ground state.", "Without spin–orbit coupling, the gap in r²SCAN+rVV10 of a halide of Tl or Pb is typically about 10% too narrow.", "With spin–orbit coupling a gap in r²SCAN+rVV10 is usually too narrow, so it needn't be nearer the real one than the gap without."], "caution": "Some of these results are doubtful; see the notes after them.", "structure": {"cell": {"a": 11.806, "b": 8.945, "c": 8.602, "beta": 109.72}, "sites": [["N", "4e", 0.2418, 0.0369, 0.6758], ["H", "4e", 0.1811, 0.531, 0.0906], ["H", "4e", 0.2182, 0.4565, 0.2809], ["H", "4e", 0.235, 0.1442, 0.6276], ["H", "4e", 0.3014, 0.7476, 0.7065], ["H", "4e", 0.3303, 0.6138, 0.9695], ["H", "4e", 0.4298, 0.0538, 0.8052], ["H", "4e", 0.4899, 0.5865, 0.0904], ["H", "4e", 0.4606, 0.7266, 0.3285], ["Pb", "2a", 0, 0, 0], ["C", "4e", 0.3657, 0.5196, 0.2193], ["C", "4e", 0.3817, 0.6846, 0.2325], ["C", "4e", 0.3989, 0.6015, 0.0898], ["I", "4e", 0.0525, 0.6946, 0.8339], ["I", "4e", 0.2779, 0.0854, 0.0983]], "relaxed_in": "r²SCAN+rVV10", "starting_structure": "a measured one from the Crystallography Open Database"}, "values": {"gap_slope_with_pressure_meV_per_GPa": null, "gap_slope_with_log_volume_eV": null, "least_direct_gap_slope_with_log_volume_eV": null, "hydrostatic_bulk_modulus_GPa": 12.6}, "ground_state": {"method": "r²SCAN+rVV10", "program": "dft", "energy_above_hull_meV_per_atom": 134, "band_gap_eV": 2.6, "band_gap_with_spin_orbit_eV": 1.73, "magnetic_order": "none"}, "notes_on_the_results": {"notes": ["With 2% less and more volume (steps of 0.02 in ln V), and the shape and atoms relaxed, the pressure changes by +0.27 and −0.24 GPa, which is a bulk modulus of 12.6 GPa. Each 1% of volume changes a by 0.78%, b by 0.07% and c by 0.36%, and the angles too.", "The r²SCAN+rVV10 gap changes by −29 meV when squeezed and by +20 meV when stretched. Those make no single slope. The squeezed side alone gives a dE/d ln V of 1.44 eV and the stretched side 0.98, and neither counts as a result.", "The least direct gap changes by −28 meV when squeezed and by +16 meV when stretched. Those make no single slope. The squeezed side alone gives a dE/d ln V of 1.40 eV and the stretched side 0.79, and neither counts as a result.", "The remaining notes are on the crystal's structure and ground state.", "The ground state's band edges weren't searched for again with spin–orbit coupling, so its gap with that may be too wide."]}, "run_times": {"this_property": ["r²SCAN+rVV10 relaxation in a fixed cell, 9 runs (58 atoms, 54 k-points): from 28 s (2 steps) to 3.1 min (8 steps) on 16 vCPUs, summing to 14 min.", "r²SCAN+rVV10 single point with band energies, 3 runs (58 atoms, bands at 23 k-points): from 18 s to 26 s (both of those: 12 k-points) on 16 vCPUs (Intel Xeon), summing to 70 s.", "Together these used 4.0 vCPU-hours."]}}